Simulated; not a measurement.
{"formula": "HgZnTe2", "space_group": "Pmn2_1", "property": "dielectric response", "method": {"name": "r²SCAN perturbation theory for the field, and r²SCAN+rVV10 finite displacements for the vibrations, at 0 K", "program": "dft", "known_error": "In our tests against measurements, in r²SCAN, electronic permittivities of main-group and closed-shell compounds were typically 4% too high (65 crystals), and static ones under 20 were 4% off (85, mostly measured at room temperature)."}, "notes": ["In our tests on crystals that have gaps under 1.5 eV and no Pb or Bi, the electronic permittivity was up to 40% off.", "The indices and the reflectance, at normal incidence, hold well below the gap and above the vibrations, and the polarisability is by Clausius and Mossotti's relation. A single permittivity is a mean over directions, and the single index and the reflectance follow from the mean electronic permittivity. The principal indices are listed lowest first, and the birefringence is their spread.", "Tensors have x along a and y in the plane of a and b, and a Born tensor is that of the atom at its site's listed position, with a row for each direction of the field. An element's sites are numbered in the structure's order.", "The listed frequencies are harmonic, at Γ and transverse, with each degenerate set given once. Stability away from Γ wasn't calculated.", "The static permittivity is for a cell that keeps its shape, so it leaves out any part from a piezoelectric strain.", "The remaining notes are on the crystal's structure and ground state.", "The ground state's two gaps alone don't show whether spin–orbit coupling has inverted the bands.", "With spin–orbit coupling a gap in r²SCAN+rVV10 is usually too narrow, unless the bands are inverted, so it needn't be nearer the real one than the gap without."], "caution": "Some of these results are doubtful; see the notes after them.", "values": {"static_permittivity": 14.5, "electronic_permittivity": 9.89, "ionic_permittivity": 4.61, "refractive_index": 3.15, "principal_refractive_indices": [3.087, 3.169, 3.18], "birefringence": 0.092, "reflectance_below_the_gap": 0.268, "electronic_polarisability_Å3_per_formula_unit": 22.3, "static_permittivity_tensor": [[15.2, 0, 0], [0, 13.9, 0], [0, 0, 14.4]], "electronic_permittivity_tensor": [[10.1, 0, 0], [0, 10.0, 0], [0, 0, 9.53]], "born_charges_e": [{"site": "Hg", "mean": 2.65, "tensor": [[2.62, 0, 0], [0, 2.62, 0.1], [0, -0.26, 2.69]]}, {"site": "Zn", "mean": 2.05, "tensor": [[1.96, 0, 0], [0, 2.07, 0.08], [0, -0.32, 2.12]]}, {"site": "Te1", "mean": -2.44, "tensor": [[-2.4, 0, 0], [0, -2.54, 0.01], [0, -0.05, -2.37]]}, {"site": "Te2", "mean": -2.26, "tensor": [[-2.19, 0, 0], [0, -2.15, -0.07], [0, 0, -2.44]]}], "infrared_active_frequencies_cm-1": [25, 25, 39, 44, 98, 100, 121, 125, 126, 130, 132, 146, 165, 169, 170, 178, 180], "permittivity_that_each_adds": [0.55, 0.03, 0.11, 0.4, 0.25, 0.03, 0.72, 0.41, 0.24, 0.34, 0.06, 0.1, 0.35, 0.43, 0.16, 0.17, 0.25], "other_optical_frequencies_cm-1": [11, 44, 129, 161], "highest_polar_longitudinal_frequency_cm-1": 191}, "structure": {"cell": {"a": 4.429, "b": 7.731, "c": 7.295}, "sites": [["Hg", "2a", 0, 0.0959, 0], ["Zn", "2a", 0, 0.421, 0.4995], ["Te", "2a", 0, 0.0993, 0.6144], ["Te", "2a", 0, 0.4362, 0.1357]], "relaxed_in": "r²SCAN+rVV10", "starting_structure": "a calculated one from the Alexandria database"}, "ground_state": {"method": "r²SCAN+rVV10", "program": "dft", "energy_above_hull_meV_per_atom": 18, "magnetic_order": "none"}, "notes_on_the_results": {"notes": ["The least direct gap is only 0.48 eV in r²SCAN+rVV10, whose gaps are usually too narrow, so the electronic permittivity and the figures that grow with it may be too large. In our tests r²SCAN's ε∞ was 7% above measurement in GaAs, but 29% in Cu₂O, whose band edge has d states.", "Of the 4.61 that the ions add to the mean permittivity, 0.72 comes from the vibration at 121 cm⁻¹ (kinetic energy 68% Te and 31% Hg), 0.55 from that at 25 cm⁻¹ (47% Te, 30% Hg and 22% Zn) and 0.43 from that at 169 cm⁻¹ (64% Zn and 36% Te). The polar vibrations' mean frequency, weighted by what each adds and taken over inverse squares, is 57 cm⁻¹.", "The lowest optical vibration's kinetic energy is 75% Hg and 25% Te, and the highest one's 63% Zn and 37% Te.", "The lowest frequency is too near zero to tell whether the crystal would distort, since for such a vibration a real one under 20 cm⁻¹ can't be told from an imaginary one.", "Spin–orbit coupling may invert the bands, and these values, which leave it out, could then be far off.", "The remaining notes are on the crystal's structure and ground state.", "Another structure of this formula, one built by analogy in space group I-42d, lies 16 meV per atom below the crystal.", "In r²SCAN+rVV10, a gap as narrow as this crystal's is often half the real one, or less."]}, "run_times": {"this_property": ["r²SCAN+rVV10 finite-difference Γ-point phonons with their ground state (8 atoms, 160 k-points): 2.4 min on 16 vCPUs (Intel Xeon).", "r²SCAN DFPT permittivity and Born charges with their ground state (8 atoms, 160 k-points, further k-points of its own for the field's response): 64 s on 16 vCPUs (Intel Xeon).", "Together these used 56 vCPU-minutes."]}}